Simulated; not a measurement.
{"formula": "Fe3Ga2Si3", "space_group": "P-1", "property": "effective masses", "method": {"name": "r²SCAN without spin–orbit coupling or phonons, as the bare bands' conductivity masses, averaged over each edge's carriers at 300 K", "program": "The DFT code and BoltzTraP2 26.3.1", "known_error": "We have no test on magnets or on bands as narrow as its electrons', whose masses depend strongly on the functional, and whose real carriers often hop as small polarons."}, "notes": ["A carrier's mass is the harmonic mean over directions.", "The distance to the next band is the least at one k-point, among the states within 0.1 eV of the edge.", "The moments are held in their order, which a real crystal may have lost at 300 K. Another order, even of nearly the same energy, can halve or double a heavy mass.", "Coordinates of k are in the reciprocal axes of the conventional cell.", "The remaining notes are on the crystal's structure and ground state.", "r²SCAN puts the magnetic metals Cr, Fe and Co too low in energy beside many of their compounds, so one that has been made can seem unstable, most of all where that element is among its competing phases.", "In an intermetallic compound, boride, carbide or silicide of a transition metal, the gap in r²SCAN can be too wide as well as too narrow.", "r²SCAN can choose the wrong magnetic order, or give one to a crystal that really has none."], "caution": "Some of these results are doubtful; see the notes after them.", "structure": {"cell": {"a": 4.574, "b": 6.339, "c": 7.454, "alpha": 102.58, "beta": 107, "gamma": 100.24}, "sites": [["Fe", "2i", 0.0404, 0.2886, 0.4173], ["Fe", "2i", 0.1332, 0.3156, 0.0557], ["Fe", "2i", 0.3655, 0.0311, 0.2342], ["Ga", "2i", 0.0324, 0.6299, 0.2678], ["Ga", "2i", 0.4271, 0.6765, 0.0721], ["Si", "2i", 0.1842, 0.9744, 0.891], ["Si", "2i", 0.2679, 0.026, 0.5227], ["Si", "2i", 0.4627, 0.5931, 0.6496]], "relaxed_in": "r²SCAN", "starting_structure": "a guess, made by putting other elements into another crystal's structure, and relaxing or resizing it with learned potentials"}, "values": {"electron_mass_mₑ": 5.2, "electron_masses_by_direction_mₑ": {"at 16° from a": 3.4, "at 12° from c": 5.2, "at 17° from the normal to the ac plane": 11}, "electron_density_of_states_mass_mₑ": 12, "effective_density_of_conduction_states_at_300_K_per_cm3": 1e+21, "conduction_bottom_at": "zone-boundary point k = (0.5, 0, −0.5)", "distance_to_the_next_conduction_band_of_its_spin_eV": 0.08, "hole_mass_mₑ": 0.68, "hole_masses_by_direction_mₑ": {"at 23° from the normal to the ac plane": 0.47, "at 18° from c": 0.72, "at 11° from the normal to the bc plane": 1.1}, "hole_density_of_states_mass_mₑ": 0.72, "effective_density_of_valence_states_at_300_K_per_cm3": 1.5e+19, "valence_top_at": "zone-boundary point k = (0, 0.5, 0)", "distance_to_the_next_valence_band_of_its_spin_eV": 0.31}, "ground_state": {"method": "r²SCAN", "program": "dft", "energy_above_hull_meV_per_atom": 68, "magnetic_order": "antiferromagnetic", "kind_of_order_is_decided_in_this_method": false}, "notes_on_the_results": {"notes": ["The conduction band comes within 0.02 eV of its bottom at the zone-boundary point k = (0, 0.5, 0) too.", "HSE06 puts the conduction bottom near k = (0.2, 0.13, 0.33), so the electrons' masses may differ from these.", "HSE06 puts the valence top near k = (−0.29, 0.28, 0.1), so the holes' masses may differ from these.", "The real crystal may be a metal, without these band edges.", "The remaining notes are on the crystal's structure and ground state.", "The magnetic order is undecided, since the lowest states are too close to rank with confidence."]}, "run_times": {"this_property": ["r²SCAN single point with band energies, 6 runs (16 atoms, 240 k-points, spin-polarised): from 63 s (bands at 1 k-point) to 2.4 min (bands at 320 k-points) on 16 vCPUs (AMD EPYC), summing to 10 min.", "BoltzTraP2, band interpolation and Boltzmann transport (16 atoms, 12 bands, 657 irreducible k-points): 18 s on 4 vCPUs (AMD EPYC).", "Together these used 2.8 vCPU-hours."]}}